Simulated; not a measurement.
{"formula": "LaTh3Bi4", "space_group": "Cmmm", "property": "Bader charges", "method": {"name": "r²SCAN+rVV10, with Bader's analysis of the density", "program": "our DFT code", "known_error": "In our tests on over 100 crystals, our DFT code's and VASP's mean charges of an element differed by 0.01 e in the median, and by about 0.3 e at most, in perchlorates, where our DFT code's match a calculation with all the electrons."}, "notes": ["A Bader charge is not an oxidation state: in a salt it's usually smaller, and in an alloy it also counts how the atoms share the space.", "Our own script averages the atoms' charges, and gives any maximum of the density on a bond between two like atoms of a non-metal or metalloid to those atoms.", "Electrons between the atoms, as in an electride, count as an atom's unless the density has a maximum there.", "The values leave out spin–orbit coupling."], "structure": {"cell": {"a": 9.193, "b": 12.989, "c": 4.59}, "sites": [["La", "2a", 0, 0, 0], ["Th", "2b", 0.5, 0, 0], ["Th", "4f", 0.25, 0.25, 0.5], ["Bi", "4h", 0.253, 0, 0.5], ["Bi", "4i", 0, 0.2512, 0]], "relaxed_in": "r²SCAN+rVV10", "starting_structure": "a calculated one from the Alexandria database"}, "values": {"mean_charges_e": {"La": 1.47, "Th": 1.67, "Bi": -1.62}, "mean_basin_volumes_Å3": {"La": 24.8, "Th": 26.9, "Bi": 42.1}}, "ground_state": {"method": "r²SCAN+rVV10", "program": "our DFT code", "energy_above_hull_meV_per_atom": 10, "magnetic_order": "none"}, "run_times": {"this_property": ["Our DFT code, r²SCAN+rVV10 single point with Bader charges (8 atoms, 336 k-points): 19 s on 16 vCPUs (Intel Xeon)."]}}